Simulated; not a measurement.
{"formula": "Na2CaLaF8", "space_group": "Pmmm", "property": "orbital make-up of the electronic states", "method": {"name": "r²SCAN, with Löwdin's projections of the states", "program": "our DFT code", "known_error": "In our tests on 61 crystals, our DFT code and VASP agreed within 0.05 eV on a centre and 1 point on a share nine times in ten, but another choice of orbitals often changes a share by 10 to 60% of itself, and typically moves a centre by 0.1 eV, or by 0.3 for an early metal's d and 0.7 for a metal's p."}, "notes": ["Our DFT code projects the states on free atoms' orbitals, made orthogonal by Löwdin's method, and our own script averages over energy, so counts and shares are approximate.", "A shell's centre is the mean energy of the middle 80% of its filled states, over all its element's atoms, and its marks are the means around their 10% and 90% points. Its count includes its share of the bonds, so a formally empty shell has one too.", "What a shell has below the lowest energy that is counted, as in the 2s bands of N, O and F, is left out, so its count can be short.", "Energies are from the Fermi level, and states are counted down to −12 eV. A shell may have gaps between its marks, so its centre is a mean and needn't be a level. Weight in a distant band can pull a mark far out, and the centre too.", "Densities of states are of both spins, and are converged to about 5%, except beside narrow peaks and in dips. Those at the Fermi level are averaged over about 0.1 eV, so beside a steep edge they take in its tail.", "The rest of the states lies in shells that aren't named, such as most elements' outer s, or in no orbital, as between the atoms. Most metals' empty p shells aren't projected on, so their neighbours' counts and shares take in part of that weight.", "The empty d shell of Ca is projected on for the shares, and not for the counts.", "The d shells of Ca and La are wide enough to take in part of the neighbours' states, so their weight in the filled states and at the Fermi level can be too high.", "The f shell of La is empty in the free atom, so its count is mixed in from other states, and its weight in the filled states and at the Fermi level depends much on the projection.", "The remaining notes are on the crystal's structure and ground state.", "r²SCAN can give a metal moments that are too large, or that the real one lacks, and can choose the wrong order."], "caution": "The crystal's structure or ground state is in some doubt; see the notes after the results.", "structure": {"cell": {"a": 4.037, "b": 5.264, "c": 7.973}, "sites": [["Na", "2q", 0, 0, 0.2453], ["Ca", "1f", 0.5, 0.5, 0], ["La", "1h", 0.5, 0.5, 0.5], ["F", "2m", 0, 0.2687, 0], ["F", "2n", 0, 0.2501, 0.5], ["F", "4v", 0.5, 0.2533, 0.2444]], "relaxed_in": "r²SCAN", "starting_structure": "a calculated one from the Alexandria database"}, "values": {"filled_shells": {"La 5d": {"electrons_per_atom": 0.9, "centre_eV": -2.1, "lower_mark_eV": -2.6, "upper_mark_eV": -1.3}, "La 4f": {"electrons_per_atom": 0.2, "centre_eV": -1.22, "lower_mark_eV": -2.1, "upper_mark_eV": -0.5}, "F 2p": {"electrons_per_atom": 5.6, "centre_eV": -1.37, "lower_mark_eV": -2.4, "upper_mark_eV": -0.5}}, "states_at_the_fermi_level_per_eV_per_atom": 0.33, "mean_states_per_eV_per_atom_in_ranges_from_the_fermi_level": {"−1.5 to 0 eV": 1.43, "−0.3 to 0 eV": 0.43, "0 to 0.3 eV": 0.21, "0 to 1.5 eV": 0.055}, "shares_at_the_fermi_level_percent": {"F 2p": 98, "the rest": 1}, "states_at_the_fermi_level_per_eV_per_atom_of_its_element": {"Ca 3d": 0.016, "La 5d": 0.008, "La 4f": 0.014, "F 2p": 0.49}}, "ground_state": {"method": "r²SCAN", "program": "our DFT code", "energy_above_hull_meV_per_atom": 69, "magnetic_order": "ferromagnetic", "kind_of_order_is_decided_in_this_method": false}, "notes_on_the_results": {"notes": ["Within 1.5 eV of the Fermi level the density of states, per eV and atom and averaged over about 0.1 eV, is highest (2.23) at −0.65 eV. It stays above half of that from −2.38 to −0.43 eV, which reaches beyond those 1.5 eV. Within 1.5 eV of the Fermi level it is lowest (0.000) at the upper end of that range.", "The remaining notes are on the crystal's structure and ground state.", "The magnetic order is undecided, since the lowest states are too close to rank with confidence.", "The ground state's Fermi level lies about 0.4 eV below a gap of about 6.8 eV, with 1 hole between them for every 12 atoms. The crystal's carriers and moments are those of holes in its anions' p bands. A functional without exact exchange spreads such holes too far, and so can a hybrid on the same symmetric structure. A real crystal would probably trap them, on single anions or in bonds between two, and not be a magnetic metal."]}, "run_times": {"this_property": ["Our DFT code, r²SCAN single point with density of states, 2 runs (12 atoms, 315 k-points, 1,872-point k-mesh for the density of states, spin-polarised): 53 to 82 s each on 16 vCPUs (Intel Xeon).", "Of these, the runs added for the analysis of the shells (methods run: r²SCAN) used 22 vCPU-minutes.", "Of these, the runs added for the analysis of the Fermi level (methods run: r²SCAN) used 14 vCPU-minutes.", "A calculation may also rest on runs that weren't added for it."]}}